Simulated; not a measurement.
{"formula": "Cs2MnV2O6Br2", "space_group": "Cmm2", "property": "magnetic ground state among collinear orders", "method": {"name": "r²SCAN+U (U = 1.7 eV on Mn and 1 eV on V)", "program": "dft", "known_error": "On oxides and halides with a U in our tests, it told rightly whether a magnet has a net moment or is an antiferromagnet in 158 of 184, missed measured ordered moments by 0.3 μB on average, and gave an order to 10 of 11 that really have none. Its competing phases and elements may have used one too. Put on one zero, their energies agreed within 0.13 meV per atom in nine of ten, but about one magnetic run in fifty ended in another state."}, "notes": ["The moments are spins alone, and a site's is that within a sphere whose radius is about 0.4 of its atom's shortest bond.", "In our tests on oxides of divalent Mn or Ni, the gap in r²SCAN with a U was mostly too narrow, by up to 1.8 eV."], "caution": "Some of these results are doubtful; see the notes after them.", "values": {"magnetic_order": "antiferromagnetic", "kind_of_order_is_decided_in_this_method": true, "net_moment_μB_per_formula_unit": 0.0, "site_moments_μB": {"Mn": [4.07, -4.07], "V": [0.03, -0.03]}, "list_of_orders": [{"order": "the ground state's order (spins opposed in all of the Mn–Mn pairs at 5.67 Å, all at 5.72 Å and half at 9.37 Å)", "energy_meV_per_magnetic_atom": -21}, {"order": "spins opposed in all of the Mn–Mn pairs at 5.67 Å, none at 5.72 Å and half at 9.37 Å", "energy_meV_per_magnetic_atom": -12.7}, {"order": "spins opposed in none of the Mn–Mn pairs at 5.67 Å, all at 5.72 Å and none at 9.37 Å", "energy_meV_per_magnetic_atom": -9.8}, {"order": "spins opposed in none of the Mn–Mn pairs at 5.67 Å, all at 5.72 Å and all at 9.37 Å", "energy_meV_per_magnetic_atom": -9.7}, {"order": "parallel spins", "energy_meV_per_magnetic_atom": 0}]}, "structure": {"cell": {"a": 5.671, "b": 17.862, "c": 5.724}, "sites": [["Cs", "4e", 0, 0.3656, 0], ["Mn", "2a", 0, 0, 0.467], ["V", "4e", 0, 0.1999, 0.4943], ["O", "4c", 0.25, 0.25, 0.3833], ["O", "4e", 0, 0.1117, 0.3972], ["O", "4e", 0, 0.2018, 0.7769], ["Br", "2a", 0, 0, 0.9275], ["Br", "2b", 0, 0.5, 0.4745]], "relaxed_in": "r²SCAN+U (U = 1.7 eV on Mn and 1 eV on V)", "starting_structure": "a calculated one from the Materials Project"}, "ground_state": {"method": "r²SCAN+U", "program": "dft", "energy_above_hull_meV_per_atom": 11}, "notes_on_the_results": {"notes": ["By their coarse meshes of k-points, the list's energies can be several meV off.", "Spins are opposed in all of the Mn–Mn pairs at 5.67 Å and in all at 5.72 Å. The spins form alternating (111) layers, 3.9 Å apart. The pairs that Br bridges at over 140° are Mn–Br–Mn at 5.67 Å (178°) and 5.72 Å (180°), all opposed.", "This is the lowest state found from six collinear starts. The list's distances and energies, per Mn, are from rougher runs with fewer k-points, on the structure relaxed from parallel spins. With the full k-points, and relaxed only where that promised a gain, this state lies 21 meV per Mn below parallel spins. Relaxing this order promised next to no gain, so its structure is the one to which the parallel start relaxed. The list leaves out further states, from +0.1 up."]}}